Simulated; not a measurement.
{"formula": "RbNa2(O2)2", "space_group": "P1", "property": "magnetic ground state among collinear orders", "method": {"name": "r²SCAN", "program": "dft", "known_error": "On oxides and halides that come out as metals without a U in our tests, it told rightly whether a magnet has a net moment or is an antiferromagnet in 25 of 44, and gave moments to 32 of 38 that have no magnetic order. Its competing phases and elements may have used any of our builds. Put on one zero, their energies agreed within 0.13 meV per atom in nine of ten, but about one magnetic run in fifty ended in another state."}, "notes": ["The moments are spins alone, and a site's is that within a sphere whose radius is about 0.4 of its atom's shortest bond.", "A label such as O1 counts that element's sites, in the structure's order.", "r²SCAN can give a metal moments that are too large, or that the real one lacks, and can choose the wrong order."], "caution": "Some of these results are doubtful; see the notes after them.", "values": {"magnetic_order": "ferromagnetic", "kind_of_order_is_decided_in_this_method": false, "net_moment_μB_per_formula_unit": 1.0, "magnetisation_T": 0.11, "site_moments_μB": {"O1": 0.06, "O2": 0.24, "O3": 0.21, "O4": 0.08, "O5": 0.22, "O6": 0.2, "O7": 0.2, "O8": 0.21}, "spin_polarisation_at_fermi_level_percent": -100, "whole_band_gap_of_the_insulating_spin_eV": 3.94, "list_of_orders": [{"order": "parallel spins", "energy_meV_per_magnetic_atom": 0}, {"order": "spins opposed in all of the O2–O6 pairs at 3.30 Å, none of the O2–O5 pairs at 3.35 Å, none of the O2–O7 pairs at 3.37 Å and none of the O5–O8 pairs at 3.56 Å", "energy_meV_per_magnetic_atom": 2.7}, {"order": "spins opposed in none of the O2–O6 pairs at 3.30 Å, none of the O2–O5 pairs at 3.35 Å, all of the O2–O7 pairs at 3.37 Å and none of the O5–O8 pairs at 3.56 Å", "energy_meV_per_magnetic_atom": 2.8}]}, "structure": {"cell": {"a": 4.309, "b": 6.491, "c": 8.12, "alpha": 85.13, "beta": 75.55, "gamma": 73.48}, "sites": [["Rb", "1a", 0, 0, 0], ["Rb", "1a", 0.1813, 0.8623, 0.3814], ["Na", "1a", 0.3839, 0.43, 0.1294], ["Na", "1a", 0.4098, 0.1134, 0.6317], ["Na", "1a", 0.7504, 0.4248, 0.4427], ["Na", "1a", 0.9521, 0.5533, 0.7882], ["O", "1a", 0.2966, 0.3394, 0.4118], ["O", "1a", 0.3307, 0.7675, 0.7038], ["O", "1a", 0.4797, 0.2968, 0.853], ["O", "1a", 0.5846, 0.1689, 0.3226], ["O", "1a", 0.644, 0.7371, 0.5948], ["O", "1a", 0.6155, 0.7116, 0.0518], ["O", "1a", 0.7761, 0.256, 0.7239], ["O", "1a", 0.8174, 0.601, 0.1599]], "relaxed_in": "r²SCAN", "starting_structure": "a calculated one from the Alexandria database"}, "ground_state": {"method": "r²SCAN", "program": "dft", "energy_above_hull_meV_per_atom": 57}, "notes_on_the_results": {"notes": ["By their coarse meshes of k-points, the list's energies can be several meV off.", "The polarisation is averaged over about 0.1 eV, and is negative since it favours the minority spin.", "The magnetic order is undecided, since the lowest states are too close to rank with confidence. One of them has opposed spins and no net moment, and the values are for another.", "This is the lowest state found from 35 collinear starts. The list's distances and energies, per magnetic atom, are from rougher runs with fewer k-points, on the structure relaxed from parallel spins. With the two compared states relaxed and with the full k-points, the best other state (spins opposed in none of the O2–O6 pairs at 3.30 Å, all of O2–O5 at 3.35 Å, none of O2–O7 at 3.37 Å and none of O5–O8 at 3.56 Å) lies 2.5 meV per magnetic atom higher. The list leaves out further states, from +2.8 up. The atoms that count as magnetic here are 3/4 of the O.", "It is a half-metal, with its gap in the majority spin. The crystal's O₂ or O₃ groups have unpaired electrons, which r²SCAN spreads into a band. The superoxides of K, Rb and Cs are really insulators (Kováčik et al., 2012, arXiv:1206.1423), and this crystal may well be one too."]}}